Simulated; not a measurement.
{"formula": "Ba2InSbTe5", "space_group": "Cmc2_1", "property": "band gap", "method": {"name": "HSE06, without phonons or spin–orbit coupling, but for the values that name the coupling", "program": "dft", "known_error": "In our tests on 150 semiconductors to which it gave 1 to 4 eV, HSE06 missed the measured gap by 0.3 eV on average, and was up to about 1 eV too narrow in ionic ones."}, "notes": ["HSE06's band edges were sought on its k-mesh, at points where the ground state's bands lie at or near their edges, and where its own levels pointed to a narrower gap. So a place that symmetry doesn't fix is usually taken from those bands, and is only rough.", "The change that spin–orbit coupling makes to the gap is from HSE06 made self-consistent with it.", "In our tests on 16 gaps under 4 eV, HSE06 with the coupling was 0.2 eV narrower than measured on average, and it can be 1 eV narrower in an ionic crystal.", "Coordinates of k are in the reciprocal axes of the conventional cell."], "structure": {"cell": {"a": 4.576, "b": 20.415, "c": 13.982}, "sites": [["Ba", "4a", 0, 0.1132, 0], ["Ba", "4a", 0, 0.1286, 0.3772], ["In", "4a", 0, 0.4356, 0.243], ["Sb", "4a", 0, 0.216, 0.6657], ["Te", "4a", 0, 0.0475, 0.6273], ["Te", "4a", 0, 0.2826, 0.0229], ["Te", "4a", 0, 0.3068, 0.3228], ["Te", "4a", 0, 0.355, 0.6866], ["Te", "4a", 0, 0.4966, 0.9138]], "relaxed_in": "r²SCAN+rVV10", "starting_structure": "a calculated one from the Alexandria database"}, "values": {"band_gap_eV": 1.18, "gap_type": "indirect", "valence_top_at": "near k = (0.26, 0.99, 0)", "conduction_bottom_at": "Γ", "least_direct_gap_eV": 1.51, "least_direct_gap_at": "Γ", "band_gap_with_spin_orbit_eV": 1.09, "least_direct_gap_with_spin_orbit_eV": 1.33}, "ground_state": {"method": "r²SCAN+rVV10", "program": "dft", "energy_above_hull_meV_per_atom": 0, "band_gap_eV": 0.91, "band_gap_with_spin_orbit_eV": 0.85, "magnetic_order": "none"}, "run_times": {"this_property": ["HSE06 single point with band energies, 2 runs (18 atoms): 39 s (10 k-points, bands at 1 k-point) and 66 s (24 k-points, bands at 7 k-points) on 32 vCPUs (Intel Xeon).", "HSE06+SOC single point with band energies (18 atoms, 10 k-points, bands at 1 k-point): 3.5 min on 32 vCPUs (Intel Xeon).", "Together these used 2.8 vCPU-hours."]}}